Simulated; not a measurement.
{"fragment": "Al(iPr-amd)(CH3)2", "formula": "AlC10H23N2", "abbreviations": {"iPr-amd": "N,N'-diisopropylacetamidinate, C8H17N2"}, "face": "Cu(111)", "about": "Part of a network of reactions for the thermal atomic layer deposition of Cu on itself. The slab was cut from the crystal at rev-vdW-DF2's lattice (a = 3.608 Å), and is 6.2 Å thick, with its lowest 50% of atoms held. In rev-vdW-DF2's tests of this slab with Cl, CO and an adatom, a finer k-mesh than the energies' moved an energy of adsorption by up to 0.02 eV (1.4%), a wider cell (where the site was the same) by 0.03 eV (2.2%), and more held layers by 0.04 eV (3.0%), where the percentages are of those energies' mean size.", "method": "Plane-wave PAW DFT. rev-vdW-DF2 made the structures and vibrations, from starts that learned potentials proposed, and r²SCAN+rVV10, optB88-vdW and RPBE are single points on those structures. optB88-vdW is close kin to rev-vdW-DF2, so their agreement shows little, and RPBE has no dispersion, so it binds large fragments too weakly. A star marks what is adsorbed. Each fragment is alone in its cell on a clean face, where a film that grows is crowded and rough. Energies are electronic, with no zero-point energy unless they say so. The slab is Cu100, with its lowest 50 atoms held, in a cell of 1.41 nm² by 27.5 Å, with a dipole correction. Its k-mesh is 2×2 shifted for structures and 3×3 shifted for energies, which are extrapolated from a Gaussian smearing of 0.2 eV. Each energy had a search for lower electronic states. rev-vdW-DF2's also tested for a magnet, and the other methods have spin only where it found one. Free molecules and solids were relaxed in rev-vdW-DF2 too, in cells and meshes of their own, and each method has one cutoff for them and the slab. Atoms count as bonded within 1.22 times the sum of their covalent radii plus 0.1 Å, and hollows of different stacking aren't told apart. Wavenumbers are with the slab held still, so by the reduced mass the stretch of a bond to one of its atoms is too low, by up to about half where that atom is much the lighter.", "search": "The learned potential PET-MAD relaxed 112 starts, which were made by docking it at random sites. It then tried 96 changes to the lowest. Another learned potential relaxed 144 more starts. DFT relaxed 4 of the proposed structures.", "known_errors": ["Against 9 binding energies of H, O and small molecules on Ru, Rh and Ir, derived from measurements, the mean absolute error was 0.33 eV (29% of the mean size) in rev-vdW-DF2, 0.49 (43%) in r²SCAN+rVV10, 0.33 (29%) in optB88-vdW and 0.29 (25%) in RPBE. In rev-vdW-DF2, all of them were too strong. RPBE's error is mostly that of NH₃ and two alkanes, which it binds too weakly or not at all. In rev-vdW-DF2, 7 differences between them of over 0.2 eV (0.61 on average) were 25% off, and 100% had the right sign. So rev-vdW-DF2 missed our pass mark (0.2 eV and 25%, with differences under 50% off and 85% right in sign). Trends between faces are barely tested. No measured case had a halogen, a precursor or a large ligand, or was on Mo or a compound.", "In all 26 whole reactions that were checked against tabulated enthalpies (of metal halides, carbonyls and RuO₄), all four methods put the way from the gaseous precursor to the film too far uphill, by a mean 1.6 to 1.9 eV a molecule (47% to 57% of the mean size). Their spread doesn't show this error, and how it's shared among the steps is unknown.", "A random 75 early fragments were searched again, about three times as hard and from another seed. In rev-vdW-DF2 that found a state over 0.1 eV lower (3% of a mean formation energy) in 6 of them, by at most 0.8 eV. The larger ones among them had had about 50 to 65 starts on PET-MAD, where later ones have 112."], "first_starts_that_became_something_else_on_PET-MAD": {"Al(iPr-amd)(CH3)* + CH3*": 51}, "adsorption_energy_eV": {"reaction": "Al(iPr-amd)(CH3)2(g) → Al(iPr-amd)(CH3)2*", "rev-vdW-DF2": -0.94, "r²SCAN+rVV10": -1.23, "optB88-vdW": -1.18, "RPBE": 0.58, "range": "1.81 eV, 184% of their mean size (0.29 eV without RPBE)", "signs": "differ, but only by RPBE's"}, "formation_energy_eV": {"reaction": "Al(solid) + 10 CH4(g) + 2 NH3(g) → Al(iPr-amd)(CH3)2* + 11.5 H2(g)", "rev-vdW-DF2": 5.74, "r²SCAN+rVV10": 6.42, "optB88-vdW": 5.18, "RPBE": 9.19, "range": "4.01 eV, 60% of their mean size (1.24 eV without RPBE)", "signs": "agree"}, "desorption": {"about": "Whole, by detailed balance with an ideal gas, assuming that every collision sticks with no barrier, on 15 sites a nm². It may react sooner. The adsorbate's atoms vibrate harmonically on a rigid slab, with imaginary modes and those under 50 cm⁻¹ raised to that, which understates the entropy of what is loosely bound.", "°C": [200, 300, 400], "rev-vdW-DF2_zero_point_change_on_adsorbing_eV": -0.02, "free_energy_of_adsorption_at_10_Pa_eV": {"rev-vdW-DF2": [0.46, 0.75, 1.03], "r²SCAN+rVV10": [0.17, 0.46, 0.74], "optB88-vdW": [0.22, 0.51, 0.79]}, "log10_rate_constant_per_s": {"rev-vdW-DF2": [8.6, 10.3, 11.4], "r²SCAN+rVV10": [5.6, 7.7, 9.2], "optB88-vdW": [6.1, 8.2, 9.6], "range": [3.0, 2.6, 2.2]}, "unbound_at_this_structure_or_too_weakly_bound_for_a_rate_in": ["RPBE"]}, "in_rev-vdW-DF2": {"bonded": "no bond to the slab", "bonds_to_the_slab_Å": "none, and the nearest contact is 2.02 Å", "own_bonds_Å": {"Al1–C2": 1.99, "Al1–C6": 1.96, "Al1–C14": 2.37, "C10–C14": 1.5, "Al1–N15": 1.94, "C14–N15": 1.34, "N15–C16": 1.45, "C16–C18": 1.53, "C16–C22": 1.53, "Al1–N26": 1.94, "C14–N26": 1.34, "N26–C27": 1.45, "C27–C29": 1.53, "C27–C33": 1.53}, "bader_charge_e": -0.01, "bader_charges_e": {"Al1": 2.35, "C2": -0.67, "C6": -0.7, "C10": -0.0, "C14": 0.96, "N15": -1.34, "C16": 0.39, "C18": 0.02, "C22": 0.02, "N26": -1.34, "C27": 0.39, "C29": 0.02, "C33": 0.02}, "work_function_eV": {"clean": 5.04, "with_it": 4.65}, "largest_move_of_a_slab_atom_Å": 0.05, "wavenumbers_cm-1": "11 25 33 38 48 58 62 64 81 89 108 121 123 125 135 165 166 181 216 224 230 234 267 270 277 299 366 370 384 424 448 482 552 562 574 609 626 631 669 671 762 823 825 868 898 899 922 927 932 1002 1006 1054 1060 1106 1113 1133 1147 1157 1181 1244 1291 1294 1304 1316 1320 1339 1343 1344 1361 1364 1388 1399 1404 1407 1414 1422 1424 1430 1431 1441 1444 1451 1452 1467 1479 2718 2766 2801 2913 2915 2924 2936 2939 2940 2956 2977 2978 2993 2997 2998 3002 3003 3006 3008 3009 3015 3017 3021", "structure_Å": "Al1 0.00 0.00 4.33; C2 -0.64 1.17 2.85; H3 -1.74 1.31 2.83; H4 -0.15 2.15 2.81; H5 -0.33 0.56 1.97; C6 -0.27 0.53 6.20; H7 -1.34 0.65 6.44; H8 0.21 1.50 6.43; H9 0.14 -0.21 6.90; C10 1.75 -3.28 3.29; H11 2.65 -3.09 2.69; H12 1.08 -3.94 2.71; H13 2.06 -3.83 4.19; C14 1.07 -2.00 3.67; N15 1.69 -0.83 3.86; C16 3.10 -0.58 3.63; H17 3.39 -1.02 2.65; C18 4.00 -1.18 4.71; H19 3.88 -2.27 4.79; H20 5.06 -0.98 4.49; H21 3.76 -0.74 5.69; C22 3.31 0.93 3.53; H23 3.04 1.42 4.48; H24 2.68 1.36 2.73; H25 4.36 1.17 3.30; N26 -0.25 -1.87 3.88; C27 -1.24 -2.93 3.72; H28 -1.04 -3.47 2.77; C29 -1.22 -3.93 4.88; H30 -0.24 -4.43 4.96; H31 -1.43 -3.42 5.83; H32 -1.98 -4.71 4.72; C33 -2.61 -2.28 3.59; H34 -2.87 -1.72 4.51; H35 -2.63 -1.57 2.74; H36 -3.39 -3.03 3.41"}, "run_times": ["a search for a fragment's poses with the learned potential PET-MAD (136 atoms): 1,948 s on 16 vCPUs (Intel Xeon).", "relaxations with a learned potential, and not DFT (136 atoms): 58 s on one shared H100.", "rev-vdW-DF2 relaxation of a slab, 5 runs (100 to 136 atoms): 52 to 692 s each on 16 vCPUs (AMD EPYC, Intel Xeon).", "rev-vdW-DF2 single point on a slab, with a search for lower electronic states, 2 runs (100 atoms): 37 to 1,438 s each on 16 vCPUs (AMD EPYC, Intel Xeon).", "r²SCAN+rVV10 single point on a slab, with a search for lower electronic states, 2 runs (100 to 136 atoms): 196 to 355 s each on 16 vCPUs (AMD EPYC).", "optB88-vdW single point on a slab, with a search for lower electronic states, 2 runs (100 to 136 atoms): 139 to 335 s each on 16 vCPUs (Intel Xeon).", "RPBE single point on a slab, with a search for lower electronic states, 2 runs (100 to 136 atoms): 89 to 147 s each on 16 vCPUs (Intel Xeon).", "a run of the DFT code that needed more memory (136 atoms): 1,546 s on 16 vCPUs (Intel Xeon).", "rev-vdW-DF2 single point on a slab, with a search for lower electronic states (136 atoms): 749 s on 32 vCPUs (AMD EPYC).", "rev-vdW-DF2 force constants of an adsorbate by finite differences in the DFT code, 6 runs (136 atoms): 1,285 to 2,361 s each on 16 vCPUs (AMD EPYC, Intel Xeon)."]}